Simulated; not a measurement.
{"formula": "MnCrF5", "space_group": "C2/c", "property": "magnetic ordering temperature, exchange couplings and magnons", "method": {"name": "r²SCAN+U (U = 1.7 eV on Mn and 1 eV on Cr) fit to collinear orders' energies, with a classical Monte Carlo", "program": "The DFT code and UppASD 6.0.2", "known_error": "On oxides and fluorides with a U it was mostly too low, and came within a quarter of the measured ordering temperature for 7 of 9 in our first test but only 1 of 11 in a second, where it gave 0.1 to 2 times the measured one, and it was far too high for a ferromagnetic iodide."}, "notes": ["These values belong to the calculated collinear order, which may well not be the real one, and another order would have others.", "The couplings are from the energies of collinear orders, with the relaxed crystal held. 23 runs were made, in cells of up to 28 atoms. The k-meshes have 30 to 63 points.", "The model leaves out anisotropy, which can hold a collinear order against a small gain.", "The Curie–Weiss temperature is much rougher than an ordering temperature, and can have the wrong sign where couplings compete.", "A coupling's neighbours are the number of such pairs that an atom of its first site has, on average.", "With a U the couplings and magnons may still be too strong. Classical spins order too low, which can hide that in the temperature.", "The remaining notes are on the crystal's structure and ground state.", "In our tests on five chlorides and bromides, the gap in r²SCAN with a U was up to 1.5 eV too narrow. We have tested no fluoride, whose gap may be several eV too narrow.", "r²SCAN+U can choose the wrong magnetic order, or give one to a crystal that really has none."], "caution": "Some of these results are doubtful; see the notes after them.", "values": {"curie_temperature_K": null, "mean_field_temperature_K": null, "curie_weiss_temperature_K": 17, "model_keeps_the_order": false, "magnon_bandwidth_meV": null, "mean_spins_with_what_they_induce_μB": {"Mn": 5.0, "Cr": 3.0}, "chief_couplings": [{"pair": "Mn–Cr", "distance_Å": 3.45, "neighbours": 2, "J_meV": 0.94}, {"pair": "Mn–Cr", "distance_Å": 3.85, "neighbours": 2, "J_meV": 0.5}, {"pair": "Mn–Cr", "distance_Å": 3.9, "neighbours": 2, "J_meV": 2.47}, {"pair": "Mn–Cr", "distance_Å": 5.37, "neighbours": 2, "J_meV": -0.13}, {"pair": "Cr–Cr", "distance_Å": 3.69, "neighbours": 2, "J_meV": -0.58}, {"pair": "Cr–Cr", "distance_Å": 5.34, "neighbours": 2, "J_meV": 0.15}, {"pair": "Cr–Cr", "distance_Å": 5.34, "neighbours": 4, "J_meV": 0.06}, {"pair": "Cr–Cr", "distance_Å": 6.29, "neighbours": 2, "J_meV": 0.27}, {"pair": "Mn–Mn", "distance_Å": 3.72, "neighbours": 2, "J_meV": -1.49}]}, "measured": ["Measured on MnCrF5 (phase not stated): Curie-Weiss temperature -16 K (magnetic susceptibility)."], "structure": {"cell": {"a": 8.626, "b": 6.29, "c": 7.381, "beta": 115.37}, "sites": [["Mn", "4e", 0, 0.4634, 0.25], ["Cr", "4a", 0, 0, 0], ["F", "4e", 0, 0.0904, 0.25], ["F", "8f", 0.0196, 0.2989, 0.9674], ["F", "8f", 0.2406, 0.0343, 0.628]], "relaxed_in": "r²SCAN+U (U = 1.7 eV on Mn and 1 eV on Cr)", "starting_structure": "a measured one from the Crystallography Open Database"}, "ground_state": {"method": "r²SCAN+U", "program": "dft", "energy_above_hull_meV_per_atom": 15, "magnetic_order": "ferromagnetic", "kind_of_order_is_decided_in_this_method": false}, "notes_on_the_results": {"notes": ["They are fitted to E = −Σ J e·e over pairs of unit vectors, so a positive J favours parallel spins. There are 16 couplings, out to 6.3 Å, which take in those of longer bonds. Of the couplings, 7 are too small to tell from none, and taken as none. The fit misses the energies by 0.08 meV per spin, where those energies span 7.6 meV per spin. With only 7 of the couplings it misses by 0.14, so the others may be standing in for something else, and the results are rough.", "All of one atom's couplings add up to: Mn +4.57, Cr +7.47 meV.", "Cooled in UppASD, the model ends in a spiral with a period of about 9.2 Å, 1.0 meV per spin below this order. That gain is 25.3% of the cooled state's energy. In that state the Mn–Cr pairs at 3.45 Å that are parallel in this order have a mean cosine of +0.31, and the Mn–Mn pairs at 3.72 Å that are parallel in this order have a mean cosine of −0.81.", "In a classical Monte Carlo (UppASD) the cooled state orders at 18 K, against 31 K in mean field. Since that state isn't the collinear order that was calculated, neither of its temperatures is given as a value.", "With the same couplings, quantum spins that all had one S would have mean-field and Curie–Weiss temperatures (S + 1)/S times as large as these classical ones. But the model's moments differ in size, and if the real spins do too, no such factor holds.", "The remaining notes are on the crystal's structure and ground state.", "The magnetic order is undecided, since the lowest states are too close to rank with confidence.", "The gap depends on the order: in r²SCAN+U and on the same k-points, another state, with opposed spins and no net moment, has a gap that is 0.48 eV wider."]}, "run_times": {"this_property": ["r²SCAN+U single point, 21 runs (spin-polarised): from 9 s (14 atoms, 63 k-points) to 52 s (28 atoms, 30 k-points) on 16 vCPUs, summing to 8.7 min.", "r²SCAN+U single point, 2 runs (14 atoms, 63 k-points, spin-polarised): 13 to 45 s each on 4 vCPUs (AMD EPYC).", "UppASD, classical Heisenberg Monte Carlo temperature scan with the model's ground state (4 spins and 28 couplings per cell, supercells of some thousands of spins): 29 s on 16 vCPUs (AMD EPYC).", "Together these used 2.5 vCPU-hours."]}}